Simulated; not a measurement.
{"formula": "Cu2ZnGeS4", "space_group": "I-42m", "property": "core-level shift in X-ray photoemission", "of": {"line": "Zn 2p", "reference": "zinc, in space group 194"}, "method": {"name": "r²SCAN without spin–orbit coupling, with a core electron taken out of one atom in a supercell of 64 atoms, and the valence electrons relaxed (ΔSCF). Our own script subtracts the reference crystal's result", "program": "VASP 6.6.1, with our DFT code and pydefect 0.10.1 for a charged supercell's images", "known_error": "In our tests on 31 lines of mostly covalent crystals with a gap and no oxygen or halogen, it missed the measured shifts by 0.3 eV on average, usually too high, and by about 0.9 in diamond, AlN and ZnS, while in ionic oxides most shifts were about 1 eV too high."}, "notes": ["The hole leaves the supercell charged. The screening part includes a correction of +0.24 eV for its periodic images, with the electrons' permittivity of 7.8 to 8.7 that our DFT code gives in r²SCAN.", "Counted from the valence band's top, as the known error's measurements of such crystals are too, a shift tells as much of that top as of the atom's charge. Counted from the Fermi level, as most spectra are, the line would lie higher by up to that top's real distance from the conduction band. The top is r²SCAN's, whose error differs between kinds of state, so a small shift between two crystals with unlike tops may be the functional's.", "A positive shift is a higher binding energy than the reference's. The initial-state part is from the level's depth in the ground state, and the screening part is positive where the hole is screened less well than in the reference. Satellites, vibrations and surfaces are left out.", "The level's depth is from the crystal's own cell, and the screening part from two runs of the supercell with the same settings, with the hole and without. There the hole's atom is a species of its own, and the others may have softer PAW files.", "The reference was calculated at its measured structure.", "The remaining notes are on the crystal's structure and ground state.", "r²SCAN puts Cu's and Ag's filled d levels too high, so such a compound's gap is typically 0.6 to 1.1 eV too narrow, and can close."], "values": {"binding_energy_from_the_valence_band_top_eV": 1022.13, "binding_energy_shift_eV": 0.33, "initial_state_part_eV": -0.69, "screening_part_eV": 1.02, "counted_from": "the valence band's top", "reference_counted_from": "the Fermi level"}, "structure": {"cell": {"a": 5.28, "c": 10.627}, "sites": [["Cu", "4d", 0, 0.5, 0.25], ["Zn", "2a", 0, 0, 0], ["Ge", "2b", 0, 0, 0.5], ["S", "8i", 0.2422, 0.2422, 0.3731]], "relaxed_in": "r²SCAN", "starting_structure": "a calculated one from the Materials Project"}, "ground_state": {"method": "r²SCAN", "program": "our DFT code", "energy_above_hull_meV_per_atom": 0, "magnetic_order": "none"}, "run_times": {"this_property": ["Our DFT code, r²SCAN DFPT permittivity and Born charges with their ground state (8 atoms, 245 k-points, 245-point k-mesh for the density and further k-points of its own for the field's response): 31 s on 16 vCPUs (AMD EPYC).", "pydefect, image-charge correction: 2 s on 4 vCPUs (AMD EPYC).", "Its runs, timed or not, include those on its reference."]}}